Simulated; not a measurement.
{"formula": "BaFeC", "space_group": "P4/nmm", "property": "orbital make-up of the electronic states", "method": {"name": "r²SCAN+rVV10, with Löwdin's projections of the states", "program": "our DFT code", "known_error": "In our tests on 61 crystals, our DFT code and VASP agreed within 0.05 eV on a centre and 1 point on a share nine times in ten, but another choice of orbitals often changes a share by 10 to 60% of itself, and typically moves a centre by 0.1 eV, or by 0.3 for an early metal's d and 0.7 for a metal's p."}, "notes": ["Our DFT code projects the states on free atoms' orbitals, made orthogonal by Löwdin's method, and our own script averages over energy, so counts and shares are approximate.", "A shell's centre is the mean energy of the middle 80% of its filled states, over all its element's atoms, and its marks are the means around their 10% and 90% points. Its count includes its share of the bonds, so a formally empty shell has one too.", "Energies are from the Fermi level, and states are counted down to −12 eV, or −17 for Ba 5p and C 2p. A shell may have gaps between its marks, so its centre is a mean and needn't be a level. Weight in a distant band can pull a mark far out, and the centre too.", "Densities of states are of both spins, and are converged to about 5%, except beside narrow peaks and in dips. Those at the Fermi level are averaged over about 0.1 eV, so beside a steep edge they take in its tail.", "The rest of the states lies in shells that aren't named, such as most elements' outer s, or in no orbital, as between the atoms. Most metals' empty p shells aren't projected on, so their neighbours' counts and shares take in part of that weight.", "The empty d shell of Ba is projected on for the shares, and not for the counts.", "The d shell of Ba is wide enough to take in part of the neighbours' states, so its weight at the Fermi level can be too high.", "These states are calculated without spin–orbit coupling, which would split Ba 5p.", "The remaining notes are on the crystal's structure and ground state.", "r²SCAN puts the magnetic metals Cr, Fe and Co too low in energy beside many of their compounds, so one that has been made can seem unstable, most of all where that element is among its competing phases.", "r²SCAN+rVV10 can give a metal moments that are too large, or that the real one lacks, and can choose the wrong order."], "structure": {"origin_choice": 2, "cell": {"a": 3.571, "c": 9.58}, "sites": [["Ba", "2c", 0.25, 0.25, 0.2796], ["Fe", "2a", 0.75, 0.25, 0], ["C", "2c", 0.25, 0.25, 0.9172]], "relaxed_in": "r²SCAN+rVV10", "starting_structure": "a calculated one from the Alexandria database"}, "values": {"filled_shells": {"Ba 5p": {"electrons_per_atom": 6.0, "centre_eV": -14.28, "lower_mark_eV": -15.1, "upper_mark_eV": -13.3}, "Fe 3d": {"electrons_per_atom": 6.8, "centre_eV": -2.68, "lower_mark_eV": -5.4, "upper_mark_eV": -0.5}, "C 2p": {"electrons_per_atom": 3.6, "centre_eV": -4.12, "lower_mark_eV": -5.9, "upper_mark_eV": -1.8}}, "mean_states_per_eV_per_atom_in_ranges_from_the_fermi_level": {"−1.5 to 0 eV": 0.7, "−0.3 to 0 eV": 0.95, "0 to 0.3 eV": 0.59, "0 to 1.5 eV": 0.72}, "shares_at_the_fermi_level_percent": {"Ba 5d": 46, "Fe 3d": 38, "C 2p": 6, "the rest": 10}}, "ground_state": {"method": "r²SCAN+rVV10", "program": "our DFT code", "energy_above_hull_meV_per_atom": 177, "magnetic_order": "antiferromagnetic"}, "notes_on_the_results": {"notes": ["Within 1.5 eV of the Fermi level the density of states, per eV and atom and averaged over about 0.1 eV, is highest (1.17) at −0.25 eV. It stays above half of that from −0.78 to +0.23 eV. Within 1.5 eV of the Fermi level it is lowest (0.40) at −0.95 eV."]}, "run_times": {"this_property": ["Our DFT code, r²SCAN+rVV10 single point with density of states, 2 runs (6 atoms, 400 k-points, 2,268-point k-mesh for the density of states, spin-polarised): 32 to 41 s each on 16 vCPUs (AMD EPYC).", "Of these, the runs added for the analysis of the shells (methods run: r²SCAN+rVV10) used 8.5 vCPU-minutes.", "Of these, the runs added for the analysis of the Fermi level (methods run: r²SCAN+rVV10) used 11 vCPU-minutes.", "A calculation may also rest on runs that weren't added for it."]}}